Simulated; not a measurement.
{"formula": "CrBr3", "space_group": "R-3", "property": "the electronic and static permittivities, Born charges and optical vibrations at Γ", "method": {"name": "the dielectric response, starting from the crystal as relaxed in r²SCAN0", "program": "our DFT code", "run_in": "r²SCAN+rVV10, with HSE06's ε∞", "as_run": ["A magnet's response isn't set up here in r²SCAN0, so the crystal was relaxed again in r²SCAN+rVV10. Its cell is then 6.2% smaller, and its gap on the k-mesh is 2.03 eV."], "in_general": "Perturbation theory gives the electronic permittivity and, except in most magnets, the Born charges. Where it can't take the ground state's functional, another stands in. Harmonic vibrations give the ions' part. Against measurements, r²SCAN's electronic permittivity was typically 5% off (HSE06's 2%), at worst 31% high or 66% low, and the top frequency 3%. Across 120 crystals, r²SCAN's static permittivity was typically 4% off below 20, and 21% above. Our DFT code gives the electrons' response and force constants. A repeat uses VASP. Our own scripts take slopes where runs give only forces or Berry phases, impose symmetry and sum rules, find the modes, and apply Gonze and Lee's formulas.", "caveats": ["Our DFT code calculated the vibrations at Γ and the Born charges in r²SCAN+rVV10, from the forces and the Berry phases with atoms moved, for the relaxed crystal, in its magnetic order. Perturbation theory here doesn't take that functional with spin, so the electronic permittivity is HSE06's, on the same structure. In our tests HSE06's electronic permittivity was 5% below the measured one in MnO, and 7 to 25% below PBEsol+U's in four oxides.", "It is sometimes given in P3, a subgroup of this structure's R-3."]}, "notes": ["Our DFT code calculated the vibrations at Γ and the Born charges in r²SCAN+rVV10, from the forces and the Berry phases with atoms moved, for the relaxed crystal, in its magnetic order. Perturbation theory here doesn't take that functional with spin, so the electronic permittivity is HSE06's, on the same structure. In our tests HSE06's electronic permittivity was 5% below the measured one in MnO, and 7 to 25% below PBEsol+U's in four oxides."], "structure": {"cell": {"a": 6.371, "c": 19.252}, "sites": [["Cr", "6c", 0, 0, 0.1666], ["Br", "18f", -0.0221, 0.3115, 0.0924]], "relaxed_in": "r²SCAN0", "starting_structure": "a measured one from the Crystallography Open Database"}, "values": {"electronic_permittivity": "4.47 (in HSE06, on the structure from r²SCAN+rVV10)", "static_permittivity": 5.6, "refractive_index": "2.114 (in HSE06, on the structure from r²SCAN+rVV10)", "birefringence": "0.266 (in HSE06, on the structure from r²SCAN+rVV10)", "lowest_optical_vibration_at_Γ_in_cm⁻¹": "74 (in r²SCAN+rVV10)", "highest_vibration_at_Γ_without_the_longitudinal_shift_in_cm⁻¹": "305 (in r²SCAN+rVV10)", "highest_vibration_at_Γ_with_the_longitudinal_shift_in_cm⁻¹": 314}, "notes_on_the_results": {"notes": ["A magnet's response isn't set up here in r²SCAN0, so the crystal was relaxed again in r²SCAN+rVV10. Its cell is then 6.2% smaller, and its gap on the k-mesh is 2.03 eV.", "Electronic permittivity ε∞, with the ions held: 4.84 in the plane of a and b and 3.74 along c, with a mean of 4.47. Well below the gap and above the vibrations, the mean gives a refractive index of 2.114, and the birefringence is 0.266, with the lower index for a field along c.", "Born charges in e, as means over directions: Cr +2.41 (principal values +1.35, +2.94 and +2.94), Br −0.80 (principal values −1.55, −0.76 and −0.10).", "Static permittivity, with the ions free and the cell held: 6.48 in the plane of a and b and 3.99 along c, with a mean of 5.65. Of the 1.18 that the ions add to the mean, 1.01 comes from the vibration at 254 cm⁻¹ (kinetic energy 78% Cr and 22% Br). The polar vibrations' mean frequency, weighted by what each adds and taken over inverse squares, is 243 cm⁻¹. That leaves out those under 158 cm⁻¹, which together add only 0.01.", "Optical vibrations at Γ, without the longitudinal shift, in cm⁻¹: 74 (×2), 85*, 107, 114* (×2), 121, 143 (×2), 149 (×2), 158* (×2), 182*, 182, 236, 254* (×2), 276 (×2), 305*. Those marked * are infrared-active. The lowest one's kinetic energy is 100% Br, and the highest one's 79% Cr and 21% Br. With the field that a long polar wave brings, the highest frequency in any direction is 314 cm⁻¹.", "For comparison, the crystal was relaxed again and calculated wholly in PBEsol, with a U of 2.8 eV on Cr, without dispersion forces. Its volume there is 4.4% larger. That gives a mean electronic permittivity of 5.03 and a static one of 5.86, with the lowest vibration at 65 cm⁻¹."]}, "run_times": {"this_calculation": ["Our DFT code, r²SCAN+rVV10 single point (8 atoms, 50 k-points, spin-polarised): 7 s on 4 vCPUs (AMD EPYC).", "Our DFT code, r²SCAN+rVV10 relaxation, 2 runs (8 atoms, spin-polarised): 6 s (200 k-points, 2 steps) and 7 s (50 k-points, 6 steps) on 16 vCPUs (AMD EPYC).", "Our DFT code, r²SCAN+rVV10 single point with band energies, 3 runs (8 atoms, 200 k-points, spin-polarised): from 6 s (bands at 69 k-points) to 7 s (bands at 56 k-points) on 16 vCPUs (AMD EPYC), summing to 19 s.", "Our DFT code, r²SCAN+rVV10 finite-difference Γ-point phonons with their ground state (8 atoms, 81 k-points, spin-polarised): 1.9 min on 16 vCPUs (Intel Xeon).", "Our DFT code, r²SCAN+rVV10 single point with Berry-phase polarisation (8 atoms, 5×5×5 k-mesh, spin-polarised): 35 s on 4 vCPUs (AMD EPYC).", "Our DFT code, r²SCAN+rVV10 single point with Berry-phase polarisation, 8 runs (8 atoms, 5×5×5 k-mesh, spin-polarised): 19 to 75 s each on 16 vCPUs, summing to 4.5 min.", "Our DFT code, HSE06 single point (8 atoms, 25 k-points, spin-polarised): 45 s on 16 vCPUs (AMD EPYC).", "Our DFT code, HSE06 DFPT permittivity and Born charges with their ground state (8 atoms, 25 k-points, 72-point k-mesh for the field's response in a reduced basis, 600-point k-mesh for the sum of the electric susceptibility, 2×2×2 k-mesh for the exact exchange in that response, spin-polarised): 39 min on 32 vCPUs (Intel Xeon).", "Our DFT code, PBEsol+U single point (8 atoms, 4×4×4 k-mesh, spin-polarised): 7 s on 4 vCPUs (AMD EPYC).", "Our DFT code, PBEsol+U relaxation (8 atoms, 4×4×4 k-mesh, spin-polarised, 7 steps): 13 s on 4 vCPUs (AMD EPYC).", "Our DFT code, PBEsol+U relaxation (8 atoms, 196 k-points, spin-polarised, 2 steps): 7 s on 16 vCPUs (Intel Xeon).", "Our DFT code, PBEsol+U single point with band energies (8 atoms, 196 k-points, bands at 66 k-points, spin-polarised): 6 s on 16 vCPUs (Intel Xeon).", "Our DFT code, PBEsol+U single point with band energies, 2 runs (8 atoms, 196 k-points, spin-polarised): 15 s (bands at 43 k-points) and 15 s (bands at 45 k-points) on 4 vCPUs (AMD EPYC).", "Our DFT code, PBEsol+U DFPT Γ-point phonons, permittivity and Born charges with their ground state (8 atoms, 81 k-points, 200-point k-mesh for the field's response in a reduced basis, 600-point k-mesh for the sum of the electric susceptibility, spin-polarised): 2.3 min on 16 vCPUs (AMD EPYC).", "Together these used 24 vCPU-hours."]}}